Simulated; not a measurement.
{"formula": "MnSnO3", "space_group": "R3c", "property": "altermagnetism and spin splitting", "method": {"name": "r²SCAN+U (U = 1.7 eV on Mn)", "program": "dft", "known_error": "Its classing of a given order agreed with a second analysis for all 137 antiferromagnets in our tests, and r²SCAN overstated the largest splitting by 40% in the one metal that we set against photoemission (Yang et al., arXiv:2405.12575)."}, "notes": ["In the calculated order, spins are opposed in all of the Mn–Mn pairs at 3.90 Å and in none at 5.39 Å. The real crystal's pattern can be another.", "A mean splitting is over a k-mesh with points where symmetry allows no splitting, which in our tests made it typically 5% too low, and can hide most of a small one.", "The remaining notes are on the crystal's structure and ground state.", "In our tests on oxides of divalent Mn or Ni, the gap in r²SCAN with a U was mostly too narrow, by up to 1.8 eV.", "r²SCAN+U can choose the wrong magnetic order, or give one to a crystal that really has none."], "caution": "The crystal's structure or ground state is in some doubt; see the notes after the results.", "structure": {"cell": {"a": 5.393, "c": 14.071}, "sites": [["Mn", "6a", 0, 0, 0], ["Sn", "6a", 0, 0, 0.2186], ["O", "18b", 0.0497, 0.3544, 0.2885]], "relaxed_in": "r²SCAN+U (U = 1.7 eV on Mn)", "starting_structure": "a calculated one from the Materials Cloud three-dimensional crystals database, as copied in the data set Massive Atomic Diversity"}, "values": {"is_altermagnet": true, "largest_spin_moment_within_a_sphere_μB": 4.18, "wave_type": "g", "mean_splitting_in_the_top_1_eV_of_filled_states_eV": 0.033, "mean_splitting_in_the_bottom_1_eV_of_empty_states_eV": 0.0, "largest_splitting_in_those_filled_states_eV": 0.143, "is_clearly_below_other_sorts_of_order": true, "best_other_order_less_best_altermagnet_meV_per_magnetic_atom": 4.5}, "ground_state": {"method": "r²SCAN+U", "program": "dft", "energy_above_hull_meV_per_atom": 14, "magnetic_order": "antiferromagnetic"}, "notes_on_the_results": {"notes": ["It is an altermagnet, of g-wave type. No translation or inversion takes one spin's atoms to the other's, but a glide reflection does. So the two spins' bands are split, with a sign that changes across four surfaces through Γ. Of the orders that were searched, the best that isn't an altermagnet lies 4.5 meV per Mn higher. That compares the best order of each sort on the structure and k-points of the search's rougher runs, and so leaves out what each gains by relaxing. An order that alternates from cell to cell is no altermagnet. For each of the 3 distinct ways to double the cell, the one that is most like this order was also run, with no atom moved from this order's own relaxed structure. The lowest of those, which alternates across the (012) planes, lies 4.5 meV per Mn higher. The energy that is given for the best other order counts the lowest of the doubled cells too.", "The splittings leave out spin–orbit coupling, and are between each band and the same band of the other spin at its k-point. The largest splitting found in the top 1 eV of the filled states is 0.14 eV, between −0.35 and −0.21 eV from the valence top, at a point near k = (0.25, 0.25, 0.43). Bands are paired in order of energy, which understates a splitting where they cross. Here k is in the reciprocal axes of the conventional cell.", "The remaining notes are on the crystal's structure and ground state.", "Another structure of this formula, a measured one (COD 1004021) in space group R-3, lies 12 meV per atom below the crystal."]}, "run_times": {"this_property": ["r²SCAN+U single point (10 atoms, 200 k-points, spin-polarised): 18 s on 4 vCPUs (AMD EPYC).", "r²SCAN+U single point, 3 runs (20 atoms, 100 k-points, spin-polarised): 11 to 24 s each on 16 vCPUs (AMD EPYC), summing to 51 s.", "Together these used 15 vCPU-minutes."]}}